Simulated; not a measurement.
{"formula": "V2Ru3Si", "space_group": "Cmmm", "property": "plasma frequency and Fermi velocity", "method": {"name": "r²SCAN", "program": "The DFT code and BoltzTraP2 26.3.1", "known_error": "In our tests on 28 metals, its plasma frequencies missed the measured ones by 13% in the median and were mostly too high, most of all in the magnets Fe and FeSn, at 1.7 and 2.6 times the measured."}, "notes": ["BoltzTraP2 interpolated the bands from 605 irreducible k-points. The sums over the Fermi surface are at 300 K, without spin–orbit coupling. The plasma frequency is Drude's, unscreened. All electrons are taken to have one mean free path λ, which isn't calculated. Correlations that make electrons heavier are left out.", "These are the figures of the magnetic order that is given, and can change much with that order.", "The remaining notes are on the crystal's structure and ground state.", "r²SCAN can give a metal moments that are too large, or that the real one lacks, and can choose the wrong order."], "values": {"plasma_frequency_eV": 2.86, "rms_fermi_velocity_1e5_m_per_s": 2.8, "resistivity_times_mean_free_path_1e-16_ohm_m2": 18.1, "lowest_plasma_frequency_eV": 2.31, "highest_plasma_frequency_eV": 3.44, "resistivity_times_mean_free_path_along_best_axis_1e-16_ohm_m2": 12.6, "resistivity_times_mean_free_path_along_worst_axis_1e-16_ohm_m2": 29.1, "spin_polarisation_of_current_percent": 30}, "structure": {"cell": {"a": 4.172, "b": 12.523, "c": 5.987}, "sites": [["V", "2a", 0, 0, 0], ["V", "2d", 0, 0, 0.5], ["V", "4i", 0, 0.3333, 0], ["Ru", "4l", 0, 0.5, 0.2578], ["Ru", "8n", 0, 0.1694, 0.2615], ["Si", "4j", 0, 0.337, 0.5]], "relaxed_in": "r²SCAN", "starting_structure": "a calculated one from the Alexandria database"}, "ground_state": {"method": "r²SCAN", "program": "dft", "energy_above_hull_meV_per_atom": 23, "magnetic_order": "ferromagnetic"}, "notes_on_the_results": {"notes": ["The plasma frequency is 3.44 eV along a, 2.73 along b and 2.31 along c, with a root mean square of 2.86.", "The resistivity times λ is 12.6 × 10⁻¹⁶ Ω m² along a, 19.1 along b and 29.1 along c, with a harmonic mean of 18.1.", "The mean plasma frequency is 2.31 eV for the majority spin and 1.70 eV for the minority spin, which add in squares. In these sums the two spins have 0.42 and 0.10 states per eV and atom, with root-mean-square velocities of 2.52 and 3.71 × 10⁵ m/s. With one relaxation time, the current's spin polarisation is 30%, in favour of the majority spin."]}, "run_times": {"this_property": ["r²SCAN single point with band energies, 6 runs (12 atoms, 576 k-points, spin-polarised): from 21 s (bands at 228 k-points) to 45 s (bands at 320 k-points) on 16 vCPUs (AMD EPYC), summing to 3.4 min.", "BoltzTraP2, band interpolation and Boltzmann transport, 3 runs (12 atoms, 18 bands): from 6 s (99 irreducible k-points) to 8 s (605 irreducible k-points) on 4 vCPUs (AMD EPYC), summing to 21 s.", "Together these used 55 vCPU-minutes."]}}